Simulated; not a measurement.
{"material": "amorphous Sc₄₆Al₃₃La₂₁ oxide", "nominal_atomic_percent": {"Al": 13.2, "La": 8.4, "O": 60.0, "Sc": 18.4}, "how_its_cells_were_made": "The learned potential PET-MAD-S 1.6 cooled 6 melts of about 100 atoms (starting temperature 3600 to 3900 K) at 78 to 86 K/ps, with its pressure corrected to DFT's, to 45% of their starting temperature, and then to 300 K in a few ps. VASP, in r²SCAN+rVV10 without spin, then relaxed each glass's atoms and volume at 0 K. Springs kept the hot anions from pairing. So fast a quench leaves more disorder than a real glass has, and the composition may really crystallise or unmix.", "cell": "Number 1 of 6. One cell's values scatter about the glass's.", "atoms_in_the_cell": {"Al": 13, "La": 8, "O": 60, "Sc": 19}, "structure": {"method": "A learned potential's quench, last relaxed in r²SCAN+rVV10 by our DFT code.", "cubic_cell_side_angstrom": 10.793, "positions_angstrom": {"Al": [[7.9, 0.34, 9.12], [5.94, 1.68, 0.9], [2.63, 7.97, 3.5], [3.18, 10.2, 4.78], [4.69, 3.31, 3.61], [5.88, 4.72, 1.22], [7.93, 5.95, 2.64], [10.43, 4.32, 7.3], [7.02, 2.8, 8.88], [7.33, 9.68, 6.48], [3.58, 1.27, 2.43], [5.77, 7.18, 9.91], [0.07, 10.17, 9.26]], "La": [[3.48, 8.33, 8.14], [1.07, 2.76, 0.79], [5.27, 6.75, 4.63], [7.76, 6.42, 7.4], [5.61, 9.12, 1.85], [4.81, 0.84, 7.46], [3.7, 4.44, 9.55], [0.26, 8.98, 6.22]], "O": [[10.13, 7.17, 0.17], [7.45, 10.12, 3.23], [3.32, 0.26, 9.02], [4.58, 8.4, 10.56], [8.91, 10.08, 5.78], [3.56, 5.31, 7.35], [0.64, 3.85, 3.51], [5.41, 3.28, 0.39], [3.21, 7.49, 5.25], [8.09, 1.65, 7.89], [9.63, 7.25, 5.45], [2.06, 0.65, 1.71], [1.42, 7.32, 7.33], [7.55, 5.22, 1.14], [8.39, 2.04, 4.69], [8.49, 4.61, 3.67], [6.25, 5.16, 6.06], [4.14, 9.27, 3.63], [1.9, 3.16, 9.47], [7.79, 4.29, 9.15], [10.3, 5.39, 8.7], [2.06, 8.4, 1.69], [5.66, 2.74, 5.09], [9.8, 3.8, 0.84], [4.53, 0.44, 0.98], [0.35, 1.13, 4.95], [1.64, 9.39, 4.24], [2.18, 5.14, 0.98], [7.58, 1.68, 1.76], [3.29, 10.07, 6.49], [0.17, 0.11, 7.64], [10.2, 1.32, 2.15], [5.31, 1.74, 2.84], [3.72, 6.7, 2.72], [9.29, 10.58, 10.09], [6.18, 10.78, 5.78], [6.72, 1.35, 9.99], [6.94, 7.33, 3.08], [7.05, 8.1, 5.74], [8.94, 4.54, 6.38], [7.54, 9.37, 0.67], [0.73, 4.77, 5.96], [3.25, 3.07, 2.44], [7.24, 9.76, 8.25], [9.42, 6.81, 2.89], [10.08, 9.44, 2.66], [3.46, 4.37, 4.7], [0.97, 0.75, 10.09], [0.15, 2.64, 7.15], [1.2, 6.65, 3.63], [7.53, 6.94, 9.81], [2.98, 2.38, 6.78], [2.95, 1.03, 4.13], [10.0, 8.53, 8.55], [5.46, 7.12, 8.21], [2.57, 6.6, 9.63], [5.45, 3.09, 8.12], [5.7, 4.64, 2.98], [5.07, 5.95, 0.23], [1.44, 9.05, 9.71]], "Sc": [[2.27, 5.99, 6.09], [7.51, 3.8, 5.23], [6.74, 1.0, 4.16], [2.34, 4.94, 2.92], [0.14, 7.73, 1.97], [8.7, 10.71, 1.66], [8.46, 8.44, 4.1], [9.62, 1.24, 6.31], [8.71, 8.46, 10.13], [1.53, 2.74, 5.25], [0.73, 0.17, 3.2], [3.17, 6.95, 0.72], [4.56, 3.88, 6.45], [8.98, 5.18, 10.43], [10.3, 5.57, 4.42], [9.06, 2.9, 2.48], [0.63, 7.09, 9.21], [1.64, 1.59, 8.29], [2.59, 10.42, 10.77]]}}, "density": {"method": "The volume that VASP's r²SCAN+rVV10 gave after the learned potential's quench.", "known_error": "It was 4% from the measured density (root mean square) in 45 oxide glasses and dense films.", "g_per_cm3": 4.33}, "thermal_conductivity": {"method": "Calculated by the harmonic theory of Allen and Feldman, in r²SCAN+rVV10 without spin, by our plane-wave PAW DFT code. That relaxed the cell's atoms again at its volume, to 0.003 eV/Å, and found its force constants by perturbation theory, at 500 eV and Γ. They were interpolated to 4×4×4 wavevectors, with the long-ranged forces of the Born charges. A mode's diffusivity sums its couplings to the others by the heat flux, and we gave that sum's delta function a Gaussian's standard deviation of 1.2 meV, which is four spacings of the lower half of the modes. The modes have Bose–Einstein statistics, and the structure is frozen at every temperature. Anharmonicity, the long free paths of sound waves, any electrons' heat and a film's interfaces are left out.", "known_error": "It usually reads low, and it failed its check on films. For about 55 bulk oxide glasses at room temperature, it gave a median 0.8 of the measured value, and 0.65 to 1.1 for eight in ten. About a quarter of those were measured as diffusivities, which we multiplied by our own heat capacities. For 19 oxide and nitride films the median was 0.8 too, but that range was 0.5 to 1.6, and it predicted the changes between one laboratory's films no better than assuming none. In–Zn and In–Ga–Zn oxides read 0.45 to 0.75, and no oxide of Hf or Zr could be checked. Other temperatures are nearly unchecked, and the cold values can be much lower still, as Si₃N₄'s was at 100 K.", "at_300_k_w_per_m_k": 1.05, "along_x_y_and_z_at_300_k_w_per_m_k": [1.04, 1.08, 1.03], "by_temperature_w_per_m_k": {"100 K": 0.46, "150 K": 0.686, "200 K": 0.851, "250 K": 0.968, "300 K": 1.05, "400 K": 1.15, "500 K": 1.21, "600 K": 1.24}}, "dielectric_response": {"method": "Perturbation theory in r²SCAN+rVV10 by our DFT code, on a shifted 2×2×2 mesh, with the ions' part from the harmonic modes at Γ. One soft mode can dominate that part in a cell.", "known_error": "These weren't themselves checked against measurements. In 356 oxide cells both constants were a median 2% above those of a method in VASP, whose static constant erred by about 25% against measured oxides. That one was 1.6 to 1.8 times too high for five of nine films with much La or Zr, and only 0.4 to 0.6 of the four highest measured constants, those of Nb₂O₅, SrTa₂O₆, LaLuO₃ and a bismuth borate.", "electronic_dielectric_constant": 3.85, "static_dielectric_constant": 19.2, "mean_born_charges_e": {"Al": 2.8, "La": 4.11, "O": -2.3, "Sc": 3.63}}, "run_times": ["r²SCAN+rVV10 relaxation, perturbation theory with a field and Allen–Feldman sums in our DFT code (100 atoms): 470 s on 16 vCPUs (AMD EPYC)."]}